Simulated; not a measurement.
{"film": "RuAl", "face": "RuAl(110)", "precursor": "Ru(acac)3", "co_reactants": ["Al(CH3)3"], "abbreviations": {"Hacac": "acetylacetone (enol), C5H8O2", "acac": "acetylacetonate, C5H7O2"}, "about": "A calculated cycle of thermal atomic layer deposition (ALD), in growth on one face of the film itself, so it says nothing of nucleation on another material. Its values are calculated, and use a measurement only where they say so. The precursor and the process may never have been tried, and volatility wasn't calculated. * marks an adsorbed species, (g) a gas and (s) a solid. Formulas show which atoms are joined, and no multiple bonds.", "caveat": "In rev-vdW-DF2's tests of this slab with Cl, CO and an adatom, a finer k-mesh than the energies' moved an energy of adsorption by up to 0.007 eV (0.4%), a wider cell (where the site was the same) by 0.01 eV (0.6%), and more held layers by 0.05 eV (2.7%), where the percentages are of those energies' mean size. The clean slab has no moment in rev-vdW-DF2, but r²SCAN+rVV10 has a magnetic state that is 1 meV an atom lower, which isn't used.", "series": ["Thermal ALD on RuAl(110) with Al(CH3)3, in which the metal's precursor changes", "Thermal ALD on RuAl(110) from Ru(acac)3, in which the co-reactant changes", "Thermal ALD from Ru(acac)3 and Al(CH3)3, in which the film or its face changes"], "conditions": "Ru(acac)3 at 10 Pa for 2 s, then Al(CH3)3 at 100 Pa for 10 s, each followed by 5 s in vacuum. Single Al(CH3)3 units are in equilibrium with larger molecules, which are taken to land as such units with no barrier.", "method": {"slab": "The slab was cut from the crystal at rev-vdW-DF2's lattice (a = 2.993 Å), and is 6.3 Å thick, with its lowest 50% of atoms held and Al and Ru outermost. In rev-vdW-DF2 its surface energy is 42% above that of the lowest face that was tried, (100), at chemical potentials midway between those of the film's equilibria with its two neighbouring solids.", "dft": "Plane-wave PAW DFT in our DFT code. Each adsorbed fragment and each step was calculated alone on a slab about 11 to 14 Å wide. Learned potentials proposed poses and paths, and rev-vdW-DF2 gave the structures and the adsorbates' harmonic vibrations. r²SCAN+rVV10, optB88-vdW and RPBE are single points on those. optB88-vdW is close kin to rev-vdW-DF2, so their agreement shows little. RPBE has no dispersion, and can leave a molecule unbound on those structures, which acts as a false barrier to its landing, so its kinetics means little for bulky precursors.", "network": "The steps were listed by rule: the loss of each ligand, the scissions of small fragments, chosen transfers of H and of ligands, and the ways to volatile products. A step outside that list may be faster. A metal complex or silane that any of our cycles doses is taken only in the pose in which it lands, even where a step makes it on the face. Some have a form that is lower by 0.2 to about 2 eV, so such a step can be far too slow. A larger ligand breaks down only by the one or two routes that a rough search with the learned potential PET-MAD found easiest, and takes H in one order. That choice matters: for one Ru precursor, adding other cycles' carbon fragments cut the growth 7 to 600 times, and the precursor's own deposition thousands of times. The co-reactant by itself runs on all this cycle's steps, which depend on the precursor's ligands, so its own deposit, and whether growth counts as self-limited, can differ greatly between cycles on one face.", "rates": "Harmonic transition-state theory, on the adsorbates' own modes less a saddle's lowest, with those under 50 cm⁻¹ raised to that, and ideal gases with their full entropy. There's no tunnelling, and equivalent paths count once. Diffusion and a molecule's landing in its adsorbed state are assumed to have no barrier. An atom joins or leaves a solid, with no barrier, as a bare adatom. On a flat face a lone one usually lies well above the solid, so the last ligand may leave more easily at a real step or island. A metal atom can also do so with one of the face's O, as at a kink, and in a further run with one halogen. Either can give etching, which may or may not be real. Where DFT's layers of a compound film's own elements, or of Al or Zn, gather into islands, atoms also pass straight between those and the solids, which can speed etching as well as growth, though a step's values are a lone adatom's. Other atoms first have to leave theirs.", "simulation": "Our own mean-field rate equations, with 15 sites a nm² and nothing fitted to measurements, ran from the clean face for up to 100 cycles. Residues can go on building up for thousands, so even a growth that isn't marked as still changing may later fall, or stop. By-products never return, one with a metal, Si or B but no C or H leaves no faster than its vapour pressure in that functional allows (where it isn't also a reactant, and the calculated solids and 100 Pa of O2 can make it up; RPBE's is often many powers of ten above the others', and can give false etching), and the face keeps its structure. In a cycle, residues stay on top and block the face, and a solid that their chemical potentials favour is only noted. The precursor was also run by itself, on the steps that all its cycles on this face share, and once more with its metal's carbides, nitrides, oxides and phosphides free to grow and one atomic layer of the film within reach. Any carbon of its own can also become graphite, with no barrier, in a third such run, and in no other. In those three its own O, and its N except on a nitride, are crowded as its other fragments are. No other solid has a surface of its own, so the model can miss the growth of an oxide that ends a real window. The cycles ended sooner only where they repeated exactly, or were very slow to integrate. Any others are marked as still changing if their deposit varied by over 5% plus 0.005 atoms a nm² in the last 30, unless they swing. A swing's mean can depend on the time steps. The metal and each calculated compound of the film's two elements can grow, with no barrier to nucleation or to mixing, though a bare metal atom reaches a compound only through its pure solid, and one atomic layer of the earlier film can react in each cycle, or in the whole of a reactant's run by itself. Many windows rest on that depth. Bare foreign adatoms that are under 1e-20 a site name no solid, unless the face also holds islands of them, or bare carbon chains.", "crowding": "A fragment's binding weakens as in DFT's layers of it, or of one with the same two or more atoms other than H, and steeply beyond the densest, which a small cell can make too sharp for a large ligand. Any other, and NH3, is raised by the layer's spreading pressure times its van der Waals footprint, and if it's volatile by at most its binding. Any attraction in DFT's layers is left out, unless single atoms gather into islands. A gas with a calculated vapour pressure counts as volatile above 1e-4 Pa, a sharp switch that can itself start or stop the growth. Only this cycle's own layers lend their curves, so another cycle on this face may crowd the same fragment differently. A molecule that may lie on top of the layer takes almost no room, so one that evaporates slowly can pile up past a layer. A metal complex's saddle is raised as its reactants are, and any other by the mean of its two sides. There are no hydrogen bonds between unlike species, so NH3 and H2O are hindered too much. In 5678 of our rev-vdW-DF2 calculations of a fragment or a saddle in a layer of another, made after this rule was chosen, the mean rise was 0.52 eV, and 0.80 eV by this rule, whose mean error was 0.50 eV (77% of the rises' mean size). 40% of those layers were of O, CO, Cl or F, and 75% on pure metals. A full layer can jam, since a step's products need their whole size in it, which can give a false lack of growth. Growth can be very sensitive to those sizes: making one residue 7% smaller cut one cycle's a hundredfold, and giving fragments that differ only in H their own sizes, in place of one, moved some onsets by over 200 K, in several functionals alike. The model also assumes that H crowds only H, that bare metal atoms crowd only each other, that a co-reactant's own O, N, halogen, Si, B, Al or Zn species crowd only each other (but for O beside a halide or oxide precursor), and that all the rest crowd each other. In DFT's layers those groups do crowd each other. The assumption stands in for a real layer's defects and for reactions on top of it, so the groups' amounts can add up to more than a real face holds. One further run has a single group. Where a layer was calculated in two cells, and its lone fragment binds more strongly in the wider one than in the narrower, that gain is left out, as is any smaller repulsion."}, "checks_against_measurements": ["This model missed our pass mark against published processes (70% of each outcome right, and temperatures within 50 K, better than guessing their median and 75% in order). So did an earlier version, whose cases guided its changes. It ran at its own doses, on flat faces, and is fitted to no case, but wasn't built blind to any. Growth counted, self-limited or not, at any temperature that the paper tried, unless one foreign solid stayed favoured. The figures are rev-vdW-DF2's. Its new cases are too few for a pass. Of 6 processes that grew the metal, it grew it in 3, but all of those are just old cases with one more dose. In 6 that grew an oxide or a nitride, it grew no metal, but nothing else either. For 7 precursors, its temperatures of decomposition were a mean 219 K from the published ones (42% of the absolute temperature; +162 K with its sign), or 120 K (23%; +40 K) if their carbon can become graphite, against 85 K for guessing their median. Many of the published ones are only upper bounds, and one is disputed. On the old cases, which are no test of the changes, it grew the metal in 19 of the 24 that did (RPBE in 4, and rev-vdW-DF2 in 2 if every adsorbate crowds every other), and wrongly in 3 of the 11 that didn't. It was off by 78 K (16%; +58 K) in 18 lowest reported temperatures of growth, against 47 K for guessing, and by 267 K (50%; +255 K) in 8 of decomposition, or 126 K (24%; +37 K) with graphite, against 86 K. Temperatures outside 50 to 650 °C count as those ends, and without graphite 9 of the 15 precursors didn't decompose below 650 °C. Most of the processes that grew the metal burn the ligands of Ru, Rh or Ir, and none confirms the model's growth from a chloride, or of a silicide or an aluminide.", "The model also missed our pass mark on published processes for Co, Cu, Ni, Pt, W and four nitrides, with no silicide or aluminide among them. They were listed beforehand, but the model was then changed after runs on closely related cycles, and a few weren't calculated. In rev-vdW-DF2 it grew the metal in 13 of 15 that did (7 if every adsorbate crowds every other, and 4 in RPBE), though two of those were only a Cu precursor's own decomposition. The count stayed at 13 until more of nitrogen's steps were added, which made it 14, but that came after these results had been seen, so the gain is no test. It grew the metal in just 2 of 12 more that had been set aside as poorer tests. It grew a conducting nitride in 2 of 10 that did, and only from 450 °C. Of 28 that gave an oxide, another nitride or nothing, it wrongly grew the conductor in 11 (4 with that crowding), and nothing in 14. With O₂ or O₃ as the only co-reactant, all 12 processes of Co, Cu, Ni and W really gave oxides, but it gave the metal in 7. It was off by a mean 122 K (23% of the absolute temperature; +89 K with its sign) in 11 lowest reported temperatures of growth, most of all on the nitrides, against 79 K for guessing their median. In 11 temperatures of decomposition, many only bounds and none on Cu or Ni, it was off by 264 K (51%; +264 K), or 135 K (26%; +84 K) with graphite, against 66 K. Those figures count as 650 °C the 2 that didn't grow below that, and the 7 that didn't decompose (1 with graphite).", "Against the tabulated enthalpies of 26 whole reactions of 12 precursors (halides, carbonyls and RuO₄), for each molecule of precursor, the mean absolute error was 1.57 eV (47% of the mean size) in rev-vdW-DF2, 1.59 (47%) in r²SCAN+rVV10, 1.94 (57%) in optB88-vdW and 1.76 (52%) in RPBE. Every one was too far uphill in every method, so the methods' spread doesn't show this error. VASP repeated three of them in all but RPBE, and was a further 0.05 to 0.36 eV uphill (2% to 13% of the error). In rev-vdW-DF2, 93 differences between them of over 0.3 eV (5.1 on average) were 15% off, and 95% had the right sign. So rev-vdW-DF2 missed our pass mark (0.5 eV and 15%). For 3 that burn two precursors' ligands, the mean absolute error was 5.53 eV (8.9% of the mean size) in rev-vdW-DF2, 4.46 (7.1%) in r²SCAN+rVV10, 5.67 (9.1%) in optB88-vdW and 4.88 (7.8%) in RPBE. So rev-vdW-DF2 missed our pass mark (the same).", "Against 15 barriers of small molecules on Ru, Rh, Ir and NiAl, derived from measurements (three are those of functionals that match molecular beams, one of them RPBE), the mean absolute error was 0.41 eV (46% of the mean size) in rev-vdW-DF2, 0.50 (55%) in r²SCAN+rVV10, 0.35 (39%) in optB88-vdW and 0.16 (18%) in RPBE. On average rev-vdW-DF2 put the 7 from the gas 0.56 eV (77%) too low, the 5 splittings on the surface 0.29 eV (31%) too low and the 3 recombinations 0.28 eV (22%) too high. In rev-vdW-DF2, 29 differences between them of over 0.2 eV (0.87 on average) were 58% off, and 86% had the right sign. So rev-vdW-DF2 missed our pass mark (0.2 eV and 25%, with differences under 50% off and 85% right in sign). RPBE met it. Trends between faces are barely tested. No measured case had a halogen, a precursor or a large ligand, or was on Mo or a silicide.", "Against 9 binding energies of H, O and small molecules on Ru, Rh and Ir, derived from measurements, the mean absolute error was 0.33 eV (29% of the mean size) in rev-vdW-DF2, 0.49 (43%) in r²SCAN+rVV10, 0.33 (29%) in optB88-vdW and 0.29 (25%) in RPBE. In rev-vdW-DF2, all of them were too strong. RPBE's error is mostly that of NH₃ and two alkanes, which it binds too weakly or not at all. In rev-vdW-DF2, 7 differences between them of over 0.2 eV (0.61 on average) were 25% off, and 100% had the right sign. So rev-vdW-DF2 missed our pass mark (0.2 eV and 25%, with differences under 50% off and 85% right in sign). Trends between faces are barely tested. No measured case had a halogen, a precursor or a large ligand, or was on Mo or a compound."], "this_network": {"fragments": 102, "steps": {"with a saddle": 130, "with no saddle on their lowest proposed path": 2, "with an estimated top": 3, "dropped, since a fragment of theirs falls apart by itself": 1}, "layers": 14}, "how_steps_are_given": "Each functional's list is the reaction energy and the barrier (electronic, in eV), and log10 of the rate constant per second at 200, 300 and 400 °C. All are for the bare face, and count from reactants that lie apart, so crowding changes them. A rate is the constant times each reactant's coverage, and a landing's is for one site at its dose's pressure. The bonds and the prefactor are rev-vdW-DF2's, and the prefactor goes with the electronic barrier at 300 °C. The lists of fastest steps rank only scissions, chosen transfers and desorption, and not additions or most other reverse steps, which may be faster.", "cycle": {"simulation": "rev-vdW-DF2's at 400 °C", "outcome": "no growth of RuAl, with solid C favoured", "route": "A closed route for one unit of film, which doesn't run at any useful rate. It's pieced together from the commonest steps in any of that simulation's cycles, with a preference for taking up a co-reactant and for ordinary by-products.", "net": {"reaction": "Ru(acac)3(g) + 2 Al(CH3)3(g) → RuAl(s) + Al(acac)(CH3)2(g) + 5/2 CHCCCH(g) + 4 CO(g) + 21/2 H2(g)", "electronic energy, and free energy at 200, 300 and 400 °C with each gas at 1 bar, in eV": {"rev-vdW-DF2": [15.47, 3.45, 1.45, -0.58], "r²SCAN+rVV10": [17.31, 5.28, 3.28, 1.26], "optB88-vdW": [15.25, 3.22, 1.22, -0.8], "RPBE": [13.75, 1.72, -0.28, -2.3]}, "agreement": "The functionals disagree on the sign at 300 °C, where they differ by up to 3.56 eV, or 229% of its mean size.", "by_other_methods": {"about": "Enthalpy at 298 K, partly from measurement. The gases and the solid's free atoms are in each method, in Gaussians, with rev-vdW-DF2's vibrations. The atoms condense by their elements' measured enthalpies of sublimation (CRC Handbook, 2000), and a compound forms from its elements in rev-vdW-DF2. It has no spin–orbit coupling, whose lowering of a heavy atom would put deposition further downhill. No rate or simulation uses it. Against the tabulated enthalpies of 12 reductions of gaseous halides and oxides by H₂, the mean absolute error was 0.46 eV (20% of the mean size) in ωB97M-V, 0.55 (23%) in ωB97M(2) and 0.35 (15%) in CCSD(T). So ωB97M-V missed our pass mark (0.5 eV and 15%). On the 26 reactions by which the slabs' methods were checked, the mean absolute error was 0.72 eV (21% of the mean size) in ωB97M-V, 0.85 (25%) in ωB97M(2) and 0.32 (9.4%) in CCSD(T). On the 3 that burn ligands, the mean absolute error was 1.68 eV (2.7% of the mean size) in ωB97M-V, 1.68 (2.7%) in ωB97M(2) and 0.32 (2.1%) in CCSD(T) (on the 1 that gave a value). No scored case had Rh or Ir.", "enthalpy_at_25_°C_eV": {"ωB97M-V": 12.6, "ωB97M(2)": 12.53}}}, "doses": [{"dose": "Ru(acac)3", "sum": "1/9 Ru4Al13(s) + Ru(acac)3(g) + Al* → 13/9 RuAl(s) + Al(acac)* + 3/2 CCCC* + 4 CO(g) + 7 H2(g)", "steps": [{"step": "Ru(acac)3(g) → Ru(acac)3*", "rev-vdW-DF2": [-3.98, 0.0, 3.6, 3.6, 3.5], "r²SCAN+rVV10": [-4.4, 0.0, 3.6, 3.6, 3.5], "optB88-vdW": [-4.01, 0.0, 3.6, 3.6, 3.5], "RPBE": [0.01, 0.01, -5.8, -5.8, -5.7]}, {"step": "Ru(acac)3* → Ru(acac)2* + acac*", "rev-vdW-DF2": [-1.2, 0.38, 8.3, 9.0, 9.5], "r²SCAN+rVV10": [-1.26, 0.37, 8.4, 9.1, 9.6], "optB88-vdW": [-0.9, 0.5, 6.9, 7.9, 8.5], "RPBE": [-0.43, 0.23, 9.8, 10.2, 10.6], "bonds_at_the_saddle": "Ru–O 3.01 Å", "log10_prefactor": 12.3}, {"step": "Ru(acac)2* → Ru(CH3C(O)CHC(CH2)O)(acac)* + H*", "rev-vdW-DF2": [-0.44, 0.66, 9.2, 10.3, 11.1], "r²SCAN+rVV10": [-0.42, 0.66, 9.2, 10.3, 11.1], "optB88-vdW": [-0.51, 0.58, 10.1, 11.0, 11.7], "RPBE": [-1.0, 0.08, 13.0, 13.1, 13.1], "bonds_at_the_saddle": "C–H 1.44 Å", "log10_prefactor": 16.1}, {"step": "Ru(CH3C(O)CHC(CH2)O)(acac)* → Ru(acac)* + CH3C(O)CHC(CH2)O*", "rev-vdW-DF2": [0.06, 0.71, 5.4, 6.8, 7.7], "r²SCAN+rVV10": [0.02, 0.62, 6.4, 7.6, 8.4], "optB88-vdW": [0.19, 0.72, 5.3, 6.7, 7.6], "RPBE": [0.53, 0.56, 6.8, 7.8, 8.6], "bonds_at_the_saddle": "Ru–O 2.92 Å", "log10_prefactor": 13.0}, {"step": "Ru(acac)* → Ru(CH3C(O)CHC(CH2)O)* + H*", "rev-vdW-DF2": [-0.5, 0.27, 11.1, 11.3, 11.5], "r²SCAN+rVV10": [-0.69, 0.17, 12.1, 12.1, 12.2], "optB88-vdW": [-0.34, 0.36, 10.1, 10.5, 10.8], "RPBE": [-0.29, 0.46, 9.0, 9.6, 10.0], "bonds_at_the_saddle": "C–H 1.44 Å", "log10_prefactor": 13.6}, {"step": "Ru(CH3C(O)CHC(CH2)O)* → Ru* + CH3C(O)CHC(CH2)O*", "rev-vdW-DF2": [0.28, 0.7, 5.6, 6.9, 7.9], "r²SCAN+rVV10": [0.34, 0.7, 5.5, 6.9, 7.8], "optB88-vdW": [0.21, 0.61, 6.5, 7.7, 8.5], "RPBE": [0.36, 0.79, 4.6, 6.1, 7.2], "bonds_at_the_saddle": "Ru–O 2.33 Å", "log10_prefactor": 13.1}, {"step": "CH3C(O)CHC(CH2)O* → CH2C(O)CHC(CH2)O* + H*", "times": "2", "rev-vdW-DF2": [-0.16, 0.41, 9.8, 10.3, 10.7], "r²SCAN+rVV10": [-0.25, 0.29, 11.1, 11.4, 11.6], "optB88-vdW": [-0.07, 0.53, 8.6, 9.3, 9.8], "RPBE": [0.04, 0.47, 9.2, 9.8, 10.2], "bonds_at_the_saddle": "C–H 1.42 Å", "log10_prefactor": 13.9}, {"step": "CH2C(O)CHC(CH2)O* → CH2C(O)CHC(CH)O* + H*", "times": "2", "rev-vdW-DF2": [-0.18, 0.29, 11.3, 11.6, 11.8], "r²SCAN+rVV10": [-0.35, 0.21, 12.2, 12.4, 12.5], "optB88-vdW": [-0.13, 0.35, 10.6, 11.1, 11.4], "RPBE": [-0.26, 0.22, 12.1, 12.3, 12.4], "bonds_at_the_saddle": "C–H 1.61 Å", "log10_prefactor": 14.2}, {"step": "CH2C(O)CHC(CH)O* → CH2CCHC(CH)O* + O*", "times": "2", "rev-vdW-DF2": [-0.4, 0.85, 4.6, 6.1, 7.1], "r²SCAN+rVV10": [-0.44, 0.8, 5.2, 6.5, 7.5], "optB88-vdW": [-0.42, 0.88, 4.3, 5.8, 6.9], "RPBE": [-0.23, 0.94, 3.6, 5.2, 6.4], "bonds_at_the_saddle": "C–O 1.91 Å", "log10_prefactor": 13.5}, {"step": "CH2CCHC(CH)O* → CH2CCHCO* + CH*", "times": "2", "rev-vdW-DF2": [-0.32, 0.49, 8.3, 9.2, 9.8], "r²SCAN+rVV10": [-0.53, 0.4, 9.3, 10.0, 10.5], "optB88-vdW": [-0.2, 0.56, 7.6, 8.6, 9.3], "RPBE": [-0.36, 0.5, 8.3, 9.1, 9.8], "bonds_at_the_saddle": "C–C 1.99 Å", "log10_prefactor": 13.5}, {"step": "CH2CCHCO* → CHCCHCO* + H*", "times": "2", "rev-vdW-DF2": [-0.62, 0.08, 13.0, 13.0, 13.1], "r²SCAN+rVV10": [-0.71, 0.07, 13.0, 13.1, 13.1], "optB88-vdW": [-0.58, 0.12, 12.5, 12.6, 12.7], "RPBE": [-0.58, 0.1, 12.7, 12.8, 12.9], "bonds_at_the_saddle": "C–H 1.47 Å", "log10_prefactor": 13.7}, {"step": "CHCCHCO* → CHCCH* + CO*", "times": "2", "rev-vdW-DF2": [-0.19, 0.71, 6.3, 7.6, 8.5], "r²SCAN+rVV10": [-0.2, 0.75, 5.9, 7.3, 8.2], "optB88-vdW": [-0.2, 0.71, 6.3, 7.6, 8.5], "RPBE": [-0.5, 0.47, 8.9, 9.7, 10.3], "bonds_at_the_saddle": "C–C 1.81 Å", "log10_prefactor": 13.9}, {"step": "CHCCH* → CHCC* + H*", "times": "2", "rev-vdW-DF2": [-0.28, 0.6, 8.1, 9.0, 9.7], "r²SCAN+rVV10": [-0.42, 0.56, 8.5, 9.4, 10.0], "optB88-vdW": [-0.26, 0.63, 7.8, 8.8, 9.5], "RPBE": [-0.22, 0.66, 7.4, 8.5, 9.3], "bonds_at_the_saddle": "C–H 1.53 Å", "log10_prefactor": 14.3}, {"step": "CHCC* → CCC* + H*", "times": "2", "rev-vdW-DF2": [0.17, 0.91, 4.9, 6.4, 7.4], "r²SCAN+rVV10": [0.06, 0.89, 5.1, 6.6, 7.6], "optB88-vdW": [0.23, 0.98, 4.1, 5.7, 6.9], "RPBE": [0.24, 0.98, 4.1, 5.8, 6.9], "bonds_at_the_saddle": "C–H 1.55 Å", "log10_prefactor": 14.4}, {"step": "1/9 Ru4Al13(s) → 4/9 RuAl(s) + Al*", "reaction_energy_eV": {"rev-vdW-DF2": -0.48, "r²SCAN+rVV10": -0.43, "optB88-vdW": -0.5, "RPBE": -0.24}}, {"step": "Al* + acac* → Al(acac)*", "note": "Its top is the highest of several saddles.", "rev-vdW-DF2": [-0.43, 0.76, 5.5, 6.9, 7.9], "r²SCAN+rVV10": [-0.45, 0.84, 4.6, 6.2, 7.2], "optB88-vdW": [-0.59, 0.73, 5.8, 7.1, 8.1], "RPBE": [-1.57, 0.79, 5.2, 6.7, 7.7], "bonds_at_the_saddle": "Al–O 2.69 Å", "log10_prefactor": 13.6}, {"step": "CCC* → C2* + C*", "times": "1/2", "rev-vdW-DF2": [-0.3, 1.0, 2.8, 4.6, 5.9], "r²SCAN+rVV10": [-0.37, 1.02, 2.6, 4.4, 5.7], "optB88-vdW": [-0.32, 1.0, 2.7, 4.6, 5.9], "RPBE": [-0.2, 1.02, 2.6, 4.4, 5.7], "bonds_at_the_saddle": "C–C 1.98 Å", "log10_prefactor": 13.4}, {"step": "C2* → 2 C*", "times": "1/2", "rev-vdW-DF2": [-0.73, 1.11, 1.5, 3.5, 4.9], "r²SCAN+rVV10": [-0.88, 1.13, 1.3, 3.4, 4.8], "optB88-vdW": [-0.63, 1.2, 0.5, 2.7, 4.2], "RPBE": [-0.8, 1.32, -0.7, 1.7, 3.4], "bonds_at_the_saddle": "C–C 1.94 Å", "log10_prefactor": 13.3}, {"step": "CH* → C* + H*", "times": "2", "rev-vdW-DF2": [-0.02, 0.95, 4.3, 5.9, 7.0], "r²SCAN+rVV10": [-0.11, 0.96, 4.2, 5.8, 6.9], "optB88-vdW": [0.02, 1.0, 3.8, 5.5, 6.6], "RPBE": [0.03, 1.01, 3.7, 5.4, 6.6], "bonds_at_the_saddle": "C–H 1.61 Å", "log10_prefactor": 14.3}, {"step": "CCC* + C* → CCCC*", "times": "3/2", "rev-vdW-DF2": [0.07, 1.35, -1.5, 1.0, 2.8], "r²SCAN+rVV10": [0.18, 1.47, -2.8, 0.0, 1.9], "optB88-vdW": [0.06, 1.36, -1.6, 0.9, 2.7], "RPBE": [0.12, 1.35, -1.5, 1.0, 2.8], "bonds_at_the_saddle": "C–C 1.96 Å", "log10_prefactor": 12.9}, {"step": "C* + O* → CO*", "times": "2", "rev-vdW-DF2": [0.01, 1.74, -5.5, -2.3, 0.0], "r²SCAN+rVV10": [0.24, 1.99, -8.2, -4.5, -1.9], "optB88-vdW": [-0.01, 1.74, -5.5, -2.3, 0.0], "RPBE": [-0.45, 1.68, -4.8, -1.7, 0.5], "bonds_at_the_saddle": "C–O 1.71 Å", "log10_prefactor": 13.0}, {"step": "CO* → CO(g)", "times": "4", "rev-vdW-DF2": [2.26, 2.26, -7.7, -3.7, -0.9], "r²SCAN+rVV10": [2.42, 2.42, -9.4, -5.1, -2.1], "optB88-vdW": [2.2, 2.2, -7.1, -3.2, -0.5], "RPBE": [1.9, 1.9, -3.9, -0.5, 1.8], "log10_prefactor": 16.2}, {"step": "2 H* → H2*", "times": "7", "rev-vdW-DF2": [0.52, 0.54, 7.8, 8.9, 9.7], "r²SCAN+rVV10": [0.66, 0.67, 6.3, 7.7, 8.7], "optB88-vdW": [0.5, 0.53, 8.0, 9.1, 9.9], "RPBE": [0.49, 0.51, 8.1, 9.2, 10.0], "bonds_at_the_saddle": "H–H 1.18 Å", "log10_prefactor": 13.7}, {"step": "H2* → H2(g)", "times": "7", "rev-vdW-DF2": [0.78, 0.78, 6.4, 7.8, 8.7], "r²SCAN+rVV10": [0.94, 0.94, 4.7, 6.4, 7.5], "optB88-vdW": [0.69, 0.69, 7.4, 8.6, 9.4], "RPBE": [0.56, 0.56, 8.7, 9.7, 10.4], "log10_prefactor": 14.7}, {"step": "Ru* → Ru(s)", "reaction_energy_eV": {"rev-vdW-DF2": -1.53, "r²SCAN+rVV10": -1.58, "optB88-vdW": -1.46, "RPBE": -1.42}}, {"step": "Ru(s) + Al* → RuAl(s)", "reaction_energy_eV": {"rev-vdW-DF2": -0.38, "r²SCAN+rVV10": -0.54, "optB88-vdW": -0.37, "RPBE": -0.63}}]}, {"dose": "Al(CH3)3", "sum": "4/9 RuAl(s) + Al(acac)* + 2 Al(CH3)3(g) + 3/2 CCCC* → 1/9 Ru4Al13(s) + Al(acac)(CH3)2(g) + Al* + 5/2 CHCCCH(g) + 7/2 H2(g)", "steps": [{"step": "Al(CH3)3(g) → Al(CH3)3*", "times": "2", "rev-vdW-DF2": [-1.85, 0.0, 5.0, 4.9, 4.9], "r²SCAN+rVV10": [-2.16, 0.0, 5.0, 4.9, 4.9], "optB88-vdW": [-1.77, 0.0, 5.0, 4.9, 4.9], "RPBE": [-0.73, 0.0, 5.0, 4.9, 4.8]}, {"step": "Al(CH3)3* → Al(CH3)2* + CH3*", "times": "2", "note": "In DFT further bonds parted beyond its top.", "rev-vdW-DF2": [-0.37, 0.09, 11.5, 11.6, 11.7], "r²SCAN+rVV10": [-0.41, 0.11, 11.2, 11.4, 11.5], "optB88-vdW": [-0.26, 0.11, 11.2, 11.4, 11.5], "RPBE": [-0.27, 0.11, 11.2, 11.4, 11.5], "bonds_at_the_saddle": "Al–C 2.38 Å", "log10_prefactor": 12.4}, {"step": "Al(CH3)2* → Al(CH3)* + CH3*", "times": "2", "note": "Its lowest proposed path had no saddle. Any further barrier is the height of a pose on that path over the lowest one.", "rev-vdW-DF2": [-0.22, 0.0, 12.2, 12.2, 12.2], "r²SCAN+rVV10": [-0.26, 0.0, 12.2, 12.2, 12.2], "optB88-vdW": [-0.15, 0.0, 12.2, 12.2, 12.2], "RPBE": [-0.13, 0.0, 12.2, 12.2, 12.2], "log10_prefactor": 12.2}, {"step": "Al(CH3)* → Al* + CH3*", "times": "2", "rev-vdW-DF2": [0.32, 0.88, 2.7, 4.2, 5.3], "r²SCAN+rVV10": [0.33, 0.97, 1.7, 3.4, 4.7], "optB88-vdW": [0.43, 0.94, 2.0, 3.7, 4.9], "RPBE": [0.76, 1.21, -0.9, 1.3, 2.9], "bonds_at_the_saddle": "Al–C 2.45 Å", "log10_prefactor": 12.0}, {"step": "Al(acac)* + CH3* → Al(acac)(CH3)*", "rev-vdW-DF2": [-0.44, 0.06, 11.8, 12.0, 12.1], "r²SCAN+rVV10": [-0.49, 0.09, 11.5, 11.8, 11.9], "optB88-vdW": [-0.41, 0.0, 12.5, 12.6, 12.6], "RPBE": [0.53, 0.53, 6.0, 6.9, 7.6], "bonds_at_the_saddle": "Al–C 2.45 Å", "log10_prefactor": 12.5}, {"step": "Al(acac)(CH3)* + CH3* → Al(acac)(CH3)2*", "rev-vdW-DF2": [0.14, 0.18, 10.3, 10.9, 11.2], "r²SCAN+rVV10": [0.3, 0.36, 8.4, 9.3, 9.9], "optB88-vdW": [0.02, 0.07, 11.5, 11.8, 12.0], "RPBE": [0.01, 0.07, 11.5, 11.9, 12.1], "bonds_at_the_saddle": "Al–C 2.45 Å", "log10_prefactor": 12.4}, {"step": "Al(acac)(CH3)2* → Al(acac)(CH3)2(g)", "rev-vdW-DF2": [2.41, 2.41, -5.0, -0.5, 2.6], "r²SCAN+rVV10": [2.68, 2.68, -7.8, -2.8, 0.6], "optB88-vdW": [2.28, 2.28, -3.6, 0.7, 3.6], "RPBE": [-0.05, 0.0, 13.0, 13.1, 13.1], "log10_prefactor": 20.7}, {"step": "CH3* → CH2* + H*", "times": "4", "rev-vdW-DF2": [-0.27, 0.3, 10.8, 11.2, 11.5], "r²SCAN+rVV10": [-0.37, 0.31, 10.6, 11.1, 11.4], "optB88-vdW": [-0.24, 0.33, 10.4, 10.9, 11.2], "RPBE": [-0.24, 0.32, 10.6, 11.1, 11.4], "bonds_at_the_saddle": "C–H 1.59 Å", "log10_prefactor": 13.8}, {"step": "CH2* → CH* + H*", "times": "4", "rev-vdW-DF2": [-0.67, 0.2, 11.9, 12.1, 12.3], "r²SCAN+rVV10": [-0.82, 0.18, 12.1, 12.3, 12.4], "optB88-vdW": [-0.6, 0.26, 11.2, 11.5, 11.8], "RPBE": [-0.61, 0.24, 11.5, 11.7, 12.0], "bonds_at_the_saddle": "C–H 1.40 Å", "log10_prefactor": 13.9}, {"step": "CH* → C* + H*", "times": "4", "values": "as above"}, {"step": "2 C* → C2*", "rev-vdW-DF2": [0.73, 1.85, -7.6, -4.2, -1.8], "r²SCAN+rVV10": [0.88, 2.01, -9.4, -5.6, -3.0], "optB88-vdW": [0.63, 1.83, -7.5, -4.1, -1.7], "RPBE": [0.8, 2.12, -10.5, -6.5, -3.8], "bonds_at_the_saddle": "C–C 1.94 Å", "log10_prefactor": 12.0}, {"step": "C2* + C* → CCC*", "rev-vdW-DF2": [0.3, 1.3, -0.9, 1.5, 3.2], "r²SCAN+rVV10": [0.37, 1.39, -1.9, 0.7, 2.5], "optB88-vdW": [0.32, 1.32, -1.2, 1.3, 3.0], "RPBE": [0.2, 1.22, -0.1, 2.1, 3.7], "bonds_at_the_saddle": "C–C 1.98 Å", "log10_prefactor": 12.9}, {"step": "CCC* + C* → CCCC*", "values": "as above"}, {"step": "CCCC* + H* → CHCCC*", "times": "5/2", "rev-vdW-DF2": [0.07, 0.71, 5.9, 7.2, 8.1], "r²SCAN+rVV10": [0.16, 0.81, 4.8, 6.3, 7.4], "optB88-vdW": [0.04, 0.72, 5.8, 7.1, 8.0], "RPBE": [0.01, 0.7, 6.0, 7.3, 8.2], "bonds_at_the_saddle": "C–H 1.56 Å", "log10_prefactor": 13.4}, {"step": "CHCCC* + H* → CHCCCH*", "times": "5/2", "rev-vdW-DF2": [-0.15, 0.72, 5.5, 6.9, 7.8], "r²SCAN+rVV10": [0.03, 0.88, 3.7, 5.4, 6.6], "optB88-vdW": [-0.19, 0.75, 5.2, 6.6, 7.6], "RPBE": [-0.26, 0.66, 6.1, 7.3, 8.2], "bonds_at_the_saddle": "C–H 1.52 Å", "log10_prefactor": 13.2}, {"step": "CHCCCH* → CHCCCH(g)", "times": "5/2", "rev-vdW-DF2": [4.14, 4.14, -25.5, -17.8, -12.5], "r²SCAN+rVV10": [4.59, 4.59, -30.3, -21.8, -15.8], "optB88-vdW": [3.83, 3.83, -22.2, -15.1, -10.1], "RPBE": [2.97, 2.97, -13.1, -7.6, -3.7], "log10_prefactor": 18.6}, {"step": "2 H* → H2*", "times": "7/2", "values": "as above"}, {"step": "H2* → H2(g)", "times": "7/2", "values": "as above"}, {"step": "4/9 RuAl(s) + Al* → 1/9 Ru4Al13(s)", "reaction_energy_eV": {"rev-vdW-DF2": 0.48, "r²SCAN+rVV10": 0.43, "optB88-vdW": 0.5, "RPBE": 0.24}}]}]}, "competing_reactions": {"fastest_steps_of_each_reactant_and_ligand": {"Ru(acac)3*": [{"step": "Ru(acac)3* → Ru(CH3C(O)CHC(CH2)O)(acac)2* + H*", "rev-vdW-DF2": [-0.62, 0.32, 10.2, 10.5, 10.8], "r²SCAN+rVV10": [-0.81, 0.26, 10.8, 11.0, 11.2], "optB88-vdW": [-0.34, 0.45, 8.8, 9.4, 9.8], "RPBE": [0.42, 0.62, 6.9, 7.9, 8.5], "bonds_at_the_saddle": "C–H 1.46 Å", "log10_prefactor": 13.3}, {"step": "Ru(acac)3* → Ru(acac)2* + acac*", "values": "as above"}, {"step": "Ru(acac)3* + H* → Ru(acac)2* + Hacac*", "note": "Its top isn't a converged saddle, but is held where a learned potential's was.", "rev-vdW-DF2": [-0.41, 1.5, -1.4, 1.3, 3.1], "r²SCAN+rVV10": [-0.29, 1.6, -2.5, 0.4, 2.4], "optB88-vdW": [-0.1, 1.59, -2.3, 0.5, 2.5], "RPBE": [0.32, 1.9, -5.7, -2.3, 0.1], "log10_prefactor": 14.4}, {"step": "Ru(acac)3* → Ru(acac)3(g)", "rev-vdW-DF2": [3.98, 3.98, -20.1, -12.7, -7.5], "r²SCAN+rVV10": [4.4, 4.4, -24.6, -16.4, -10.6], "optB88-vdW": [4.01, 4.01, -20.4, -12.9, -7.7], "RPBE": [-0.01, 0.0, 13.0, 13.1, 13.1], "log10_prefactor": 22.3}], "Al(CH3)3*": [{"step": "Al(CH3)3* → Al(CH3)2* + CH3*", "values": "as above"}, {"step": "Al(CH3)3* → Al(CH3)3(g)", "rev-vdW-DF2": [1.85, 1.85, -0.7, 2.6, 4.9], "r²SCAN+rVV10": [2.16, 2.16, -4.0, -0.2, 2.5], "optB88-vdW": [1.77, 1.77, 0.2, 3.3, 5.5], "RPBE": [0.73, 0.73, 11.3, 12.5, 13.1], "log10_prefactor": 18.9}], "acac*": [{"step": "acac* → CH3C(O)CHC(CH2)O* + H*", "rev-vdW-DF2": [-0.18, 0.48, 8.9, 9.6, 10.1], "r²SCAN+rVV10": [-0.32, 0.3, 10.8, 11.2, 11.4], "optB88-vdW": [-0.11, 0.57, 7.9, 8.8, 9.4], "RPBE": [-0.02, 0.64, 7.1, 8.1, 8.8], "bonds_at_the_saddle": "C–H 1.52 Å", "log10_prefactor": 13.8}, {"step": "acac* → CH3CCHC(CH3)O* + O*", "rev-vdW-DF2": [-0.51, 0.51, 8.3, 9.1, 9.8], "r²SCAN+rVV10": [-0.71, 0.58, 7.5, 8.5, 9.2], "optB88-vdW": [-0.53, 0.45, 8.9, 9.6, 10.2], "RPBE": [-0.45, 0.55, 7.8, 8.8, 9.5], "bonds_at_the_saddle": "C–O 1.94 Å", "log10_prefactor": 13.6}, {"step": "acac* → CH3C(CH)O* + CH3CO*", "rev-vdW-DF2": [-0.35, 0.74, 6.1, 7.4, 8.3], "r²SCAN+rVV10": [-0.51, 0.77, 5.7, 7.1, 8.1], "optB88-vdW": [-0.3, 0.77, 5.8, 7.1, 8.1], "RPBE": [-0.47, 0.64, 7.1, 8.3, 9.1], "bonds_at_the_saddle": "C–C 1.81 Å", "log10_prefactor": 13.9}], "CH3*": [{"step": "CH3* → CH2* + H*", "values": "as above"}, {"step": "CH3* → CH3(g)", "rev-vdW-DF2": [2.2, 2.2, -6.2, -2.2, 0.5], "r²SCAN+rVV10": [2.17, 2.17, -5.8, -1.9, 0.8], "optB88-vdW": [2.08, 2.08, -4.8, -1.1, 1.5], "RPBE": [1.58, 1.58, 0.4, 3.2, 5.2], "log10_prefactor": 17.1}]}, "the_precursor_alone": {"about": "One dose and purge of the precursor on the clean face at 400 °C, in rev-vdW-DF2's simulation.", "gases_given_off_less_taken_up_per_nm2": {"H2(g)": 19, "CO(g)": 11, "Ru(acac)3(g)": -2.1, "CO2(g)": 0.12}, "left_on_each_nm2": {"CCCC*": 4.0, "Al(acac)*": 0.98, "Al*": 0.15, "CCC*": 0.11, "C*": 0.084}, "one_of_its_routes": "RuAl(s) + Ru(acac)3(g) → 2 Ru(s) + Al(acac)* + 3/2 CCCC* + 4 CO(g) + 7 H2(g)", "steps": [{"step": "Ru(acac)3(g) → Ru(acac)3*", "values": "as above"}, {"step": "Ru(acac)3* → Ru(acac)2* + acac*", "values": "as above"}, {"step": "Ru(acac)2* → Ru(CH3C(O)CHC(CH2)O)(acac)* + H*", "values": "as above"}, {"step": "Ru(CH3C(O)CHC(CH2)O)(acac)* → Ru(acac)* + CH3C(O)CHC(CH2)O*", "values": "as above"}, {"step": "Ru(acac)* → Ru(CH3C(O)CHC(CH2)O)* + H*", "values": "as above"}, {"step": "Ru(CH3C(O)CHC(CH2)O)* → Ru* + CH3C(O)CHC(CH2)O*", "values": "as above"}, {"step": "CH3C(O)CHC(CH2)O* → CH2C(O)CHC(CH2)O* + H*", "times": "2", "values": "as above"}, {"step": "CH2C(O)CHC(CH2)O* → CH2C(O)CHC(CH)O* + H*", "times": "2", "values": "as above"}, {"step": "CH2C(O)CHC(CH)O* → CH2CCHC(CH)O* + O*", "times": "2", "values": "as above"}, {"step": "CH2CCHC(CH)O* → CH2CCHCO* + CH*", "times": "2", "values": "as above"}, {"step": "CH2CCHCO* → CHCCHCO* + H*", "times": "2", "values": "as above"}, {"step": "CHCCHCO* → CHCCH* + CO*", "times": "2", "values": "as above"}, {"step": "CHCCH* → CHCC* + H*", "times": "2", "values": "as above"}, {"step": "CHCC* → CCC* + H*", "times": "2", "values": "as above"}, {"step": "CCC* → C2* + C*", "times": "1/2", "values": "as above"}, {"step": "C2* → 2 C*", "times": "1/2", "values": "as above"}, {"step": "CH* → C* + H*", "times": "2", "values": "as above"}, {"step": "CCC* + C* → CCCC*", "times": "3/2", "values": "as above"}, {"step": "C* + O* → CO*", "times": "2", "values": "as above"}, {"step": "CO* → CO(g)", "times": "4", "values": "as above"}, {"step": "2 H* → H2*, with no saddle by assumption", "times": "7", "note": "Many starts of H2* fell apart as they relaxed on the learned potential PET-MAD, so the simulation lets it split and rejoin with no saddle, beside any path that has one. DFT didn't test that.", "reaction_energy_eV": {"rev-vdW-DF2": 0.52, "r²SCAN+rVV10": 0.66, "optB88-vdW": 0.5, "RPBE": 0.49}}, {"step": "H2* → H2(g)", "times": "7", "values": "as above"}, {"step": "Ru* → Ru(s)", "values": "as above"}, {"step": "RuAl(s) → Ru(s) + Al*", "reaction_energy_eV": {"rev-vdW-DF2": 0.38, "r²SCAN+rVV10": 0.54, "optB88-vdW": 0.37, "RPBE": 0.63}}, {"step": "Al* + acac* → Al(acac)*", "values": "as above"}]}, "by_thermodynamics": {"about": "Each reactant's most favourable overall reaction by itself or with the film, whatever its rate, among the calculated solids and this network's gases, by rev-vdW-DF2's free energy at 300 °C.", "Ru(acac)3": {"reaction": "4 RuAl(s) + Ru(acac)3(g) → 2 Al2O3(s) + 5 Ru(s) + 39/4 C(s) + 21/4 CH4(g)", "electronic energy, and free energy at 200, 300 and 400 °C with each gas at 1 bar, in eV": {"rev-vdW-DF2": [-19.97, -21.89, -22.2, -22.49], "r²SCAN+rVV10": [-20.81, -22.72, -23.04, -23.33], "optB88-vdW": [-20.87, -22.78, -23.1, -23.39], "RPBE": [-15.9, -17.81, -18.13, -18.42]}, "agreement": "The functionals agree on the sign at 300 °C, where they differ by up to 4.97 eV, or 23% of its mean size."}, "Al(CH3)3": {"reaction": "2 RuAl(s) + Al(CH3)3(g) → Ru2Al3(s) + 3/4 C(s) + 9/4 CH4(g)", "electronic energy, and free energy at 200, 300 and 400 °C with each gas at 1 bar, in eV": {"rev-vdW-DF2": [-2.11, -2.4, -2.47, -2.52], "r²SCAN+rVV10": [-2.29, -2.58, -2.64, -2.7], "optB88-vdW": [-1.95, -2.24, -2.3, -2.36], "RPBE": [-1.98, -2.27, -2.34, -2.4]}, "agreement": "The functionals agree on the sign at 300 °C, where they differ by up to 0.34 eV, or 14% of its mean size."}}, "decomposition_in_the_gas": {"method": "Single points in Gaussian bases in our DFT code, on PBE0-D3(BJ) structures, for the single steps that a search with the learned potential OrbMol-v2 found likeliest. Saddles have transition-state theory's rates, and bonds that break without one a ceiling, from rejoining at every collision. The rates are for 10 Pa of the vapour in 100 Pa of N2, and are forward ones alone, so less is lost where the products rejoin. Surfaces, chains and routes of several steps aren't counted, and can be far faster. Against 5 measured rates of silanes' and aluminium alkyls' eliminations at high pressure, the rates were off by a mean factor of 18.1 in ωB97M-V, 19.8 in PBE0-D3(BJ) and 86.0 in r²SCAN-D4. As free-energy barriers, in ωB97M-V, 8 differences between them of over 0.2 eV (0.68 on average) were 29% off, and 100% had the right sign. So ωB97M-V missed our pass mark (tenfold, with differences under 50% off and 85% right in sign). No transition metal's rate was checked, nor the slowing at low pressure. These rates aren't in the simulation.", "Ru(acac)3": {"fastest_at_400_°C": "Ru(acac)3 → Ru(CH3C(O)CHCO)(acac)2 + CH3", "log10 of a ceiling on the calculated channels' forward rate per second at 200, 300 and 400 °C": {"ωB97M-V": [-11.2, -6.0, -2.2], "PBE0-D3(BJ)": [-10.8, -5.5, -1.7], "r²SCAN-D4": [-7.6, -3.1, 0.1], "ωB97M(2)": [-9.3, -4.5, -1.1]}}, "Al(CH3)3": {"fastest_at_400_°C": "Al(CH3)3 → Al(CH3)2 + CH3", "log10 of a ceiling on the calculated channels' forward rate per second at 200, 300 and 400 °C": {"ωB97M-V": [-21.6, -14.8, -9.9], "PBE0-D3(BJ)": [-18.9, -12.6, -8.1], "r²SCAN-D4": [-17.6, -11.4, -7.1], "ωB97M(2)": [-21.1, -14.3, -9.6], "CCSD(T)": [-20.3, -13.7, -9.0]}}}}, "simulated_growth": {"about": "Simulated every 25 °C. Growth is the metal's atoms a nm² in the last cycle, and counts from 0.15. It's unlimited, as in chemical vapour deposition, if it's over 30 or if a dose of the precursor by itself still deposits over a quarter as much after 200 to 1,900 s of it, on the shared steps, which lack any traps or routes that this cycle's add. That deposit may then still be changing, by tenfold or more. What one reactant deposits otherwise is named at about that share, and etching is a net loss of the metal. Such rates assume an endless supply of gas. Self-limited growth needn't be saturated, since the cycle may clear the residues that stop a reactant by itself. A window is where growth is self-limited, the metal's share of the deposit is within 9 at.% of the film's, the precursor doesn't go on depositing with its residues, and no foreign solid is named. One is named only if it's favoured at the end of every dose (in unlimited growth, of the precursor's), among the elements and the incomplete set of compounds, nearly all binary, that were calculated. The face also has to hold over one atom a nm² of each of its foreign elements, even if only in whole ligands, so a solid may be favoured within a window too. Of several, the one that gains most for each of its atoms is named, though another may be more stable. All four functionals put every checked deposition from a halide, a carbonyl or RuO4 too far uphill, by about half of its enthalpy's mean size, so a lack of growth, or etching, may be false even where they agree.", "doubt": "As the precursor lands, a ligand already lets go of much of its hold on the metal, so its binding includes that, and its first barriers aren't those of the whole molecule. Whether a search finds such a form is partly chance, and can make similar precursors' binding differ by over 2 eV. The precursor's carbon has no sink in the model's main runs, so any that stays shuts the face, and limits the growth by assumption. A lack of deposition by the precursor alone, or a window's upper end, is therefore no sign that it's stable. In the other limit, if its carbon can also become graphite with no barrier, which may be too easy, the precursor alone first goes on depositing at 500 °C in rev-vdW-DF2. Only bare C atoms and chains become graphite, so any other fragments can jam the face, and delay that by over 100 K.", "rev-vdW-DF2": {"outcomes": {"50 to 475 °C": "no growth of RuAl, with solid C favoured", "500 to 525 °C": "no growth of RuAl, with solid C favoured; the co-reactant by itself, from the clean face, goes on depositing its own metal", "550 to 650 °C": "the cycles deposit an excess of the co-reactant's metal, with solid C favoured; the co-reactant by itself, from the clean face, goes on depositing its own metal"}, "°C": [100, 150, 200, 250, 300, 350, 400], "Ru in a cycle": [0, 0, 0, 0, 0, 0, 0], "Al in a cycle": [0, 0, 0.0054, 0.018, 0.017, 0, 0.025], "Ru from the precursor alone, with no sink for its carbon": [0, 0, 0, 0, 0.0058, 0, 0], "Ru from the precursor alone, if its residues can form solids, and its carbon graphite, with no barrier": [0, 0, 0.013, 0, 0, 0, 0], "still_changing_in_the_last_cycle": "425 to 450 °C", "C left in broken ligands by its first dose": [8.7, 9.1, 12, 12, 12, 11, 17], "at_400_°C_where_the_cycles_give_no_growth": {"left_on_each_nm2": {"Al*": 14, "Al(CH3)*": 6.6, "CCCC*": 4.0, "Al(acac)*": 0.44}}}, "r²SCAN+rVV10": {"outcomes": {"50 to 500 °C": "no growth of RuAl, with solid C favoured", "525 to 575 °C": "no growth of RuAl, with solid C favoured; the co-reactant by itself, from the clean face, goes on depositing its own metal", "600 to 650 °C": "the cycles deposit an excess of the co-reactant's metal, with solid C favoured; the co-reactant by itself, from the clean face, goes on depositing its own metal"}, "°C": [100, 150, 200, 250, 300, 350, 400], "Ru in a cycle": [0, 0, 0, 0, 0, 0, 0], "Al in a cycle": [0, 0, 0, 0, 0.0075, 0, 0], "Ru from the precursor alone, with no sink for its carbon": [0, 0.013, 0, 0, 0, 0, 0], "Ru from the precursor alone, if its residues can form solids, and its carbon graphite, with no barrier": [0, 0, 0, 0.0085, 0, 0, 0], "still_changing_in_the_last_cycle": "275, 350, 425 and 475 °C", "C left in broken ligands by its first dose": [10, 10, 12, 12, 12, 12, 10], "at_400_°C_where_the_cycles_give_no_growth": {"left_on_each_nm2": {"Al*": 13, "Al(CH3)*": 7.9, "CCCC*": 3.2, "CCCHCC*": 0.85}}}, "optB88-vdW": {"outcomes": {"50 to 475 °C": "no growth of RuAl, with solid C favoured", "500 to 550 °C": "no growth of RuAl, with solid C favoured; the co-reactant by itself, from the clean face, goes on depositing its own metal", "575 to 650 °C": "the cycles deposit an excess of the co-reactant's metal, with solid C favoured; the co-reactant by itself, from the clean face, goes on depositing its own metal"}, "°C": [100, 150, 200, 250, 300, 350, 400], "Ru in a cycle": [0, 0, 0, 0, 0, 0, 0], "Al in a cycle": [0, 0, 0, 0.02, 0, 0, 0.022], "Ru from the precursor alone, with no sink for its carbon": [0, 0.029, 0, 0, 0, 0, 0], "Ru from the precursor alone, if its residues can form solids, and its carbon graphite, with no barrier": [0, 0, 0.009, 0, 0.0073, 0, 0], "still_changing_in_the_last_cycle": "300 and 425 °C", "C left in broken ligands by its first dose": [7.9, 8.3, 12, 12, 12, 10, 16], "at_400_°C_where_the_cycles_give_no_growth": {"left_on_each_nm2": {"Al*": 13, "Al(CH3)*": 7.8, "CCCC*": 4.1, "CCCHCC*": 0.091}}}, "RPBE": {"outcomes": {"50 to 500 °C": "no growth of RuAl, with solid C favoured", "525 to 650 °C": "no growth of RuAl, with solid C favoured; the co-reactant by itself, from the clean face, goes on depositing its own metal"}, "°C": [100, 150, 200, 250, 300, 350, 400], "Ru in a cycle": [0, 0, 0, 0, 0, 0, 0], "Al in a cycle": [0, 0, 0, 0, 0.065, 0, 0.011], "Ru from the precursor alone, with no sink for its carbon": [0, 0, 0, 0, 0, 0, 0], "Ru from the precursor alone, if its residues can form solids, and its carbon graphite, with no barrier": [0, 0, 0, 0, 0, 0, 0], "still_changing_in_the_last_cycle": "300, 375 and 450 to 475 °C", "C left in broken ligands by its first dose": [0, 0, 0, 0, 0, 0, 0], "at_400_°C_where_the_cycles_give_no_growth": {"left_on_each_nm2": {"Al*": 13, "Al(CH3)*": 7.9, "CCCC*": 4.2}}}, "rev-vdW-DF2, if every adsorbate crowds every other": {"50 to 100 °C": "no growth of RuAl, with solid Al2O3 favoured", "125 to 650 °C": "no growth of RuAl, with solid C favoured"}}, "one_simulated_cycle": {"about": "Cycle 100 of rev-vdW-DF2's simulation at 400 °C, on each nm². Only the largest amounts are given.", "doses": [{"dose": "Ru(acac)3", "gases_given_off_less_taken_up": {"H2(g)": 0.0055}, "left_after_its_purge": {"Al*": 14, "Al(CH3)*": 6.6, "CCCC*": 4.1, "Al(acac)*": 0.44, "CCCHCC*": 0.15}, "change_in_solids": {}}, {"dose": "Al(CH3)3", "gases_given_off_less_taken_up": {"H2(g)": 0.084, "Al(CH3)3(g)": -0.028, "CHCCCH(g)": 0.018, "CH3(g)": 0.0057}, "left_after_its_purge": {"Al*": 14, "Al(CH3)*": 6.6, "CCCC*": 4.0, "Al(acac)*": 0.44, "CCCHCC*": 0.16}, "change_in_solids": {}}]}, "simulated_window_up_to_400_°C": {"rev-vdW-DF2": "none", "r²SCAN+rVV10": "none", "optB88-vdW": "none", "RPBE": "none", "agreement": "No functional has one.", "rev-vdW-DF2, if every adsorbate crowds every other": "none"}}